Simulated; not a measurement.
{"formula": "Sc2Cr2Ge2C", "space_group": "I4/mmm", "property": "Bader charges", "method": {"name": "r²SCAN, with Bader's analysis of the density", "program": "our DFT code", "known_error": "In our tests on over 100 crystals, our DFT code's and VASP's mean charges of an element differed by 0.01 e in the median, and by about 0.3 e at most, in perchlorates, where our DFT code's match a calculation with all the electrons."}, "notes": ["A Bader charge is not an oxidation state: in a salt it's usually smaller, and in an alloy it also counts how the atoms share the space.", "Our own script averages the atoms' charges, and gives any maximum of the density on a bond between two like atoms of a non-metal or metalloid to those atoms.", "Electrons between the atoms, as in an electride, count as an atom's unless the density has a maximum there.", "The remaining notes are on the crystal's structure and ground state.", "r²SCAN can give a metal moments that are too large, or that the real one lacks, and can choose the wrong order."], "caution": "The crystal's structure or ground state is in some doubt; see the notes after the results.", "values": {"mean_charges_e": {"Sc": 1.57, "Cr": 0.9, "Ge": -1.57, "C": -1.78}, "mean_basin_volumes_Å3": {"Sc": 11.5, "Cr": 10.5, "Ge": 27.1, "C": 11.4}}, "structure": {"cell": {"a": 3.978, "c": 13.846}, "sites": [["Sc", "4e", 0, 0, 0.1635], ["Cr", "4c", 0, 0.5, 0], ["Ge", "4e", 0, 0, 0.3682], ["C", "2a", 0, 0, 0]], "relaxed_in": "r²SCAN", "starting_structure": "a calculated one from the Alexandria database"}, "ground_state": {"method": "r²SCAN", "program": "our DFT code", "energy_above_hull_meV_per_atom": 0, "magnetic_order": "antiferromagnetic"}, "notes_on_the_results": {"notes": ["The remaining notes are on the crystal's structure and ground state.", "In its magnetic order, a distortion shifts atoms by up to 0.03 Å, which is averaged out in the structure that is given."]}, "run_times": {"this_property": ["Our DFT code, r²SCAN single point with Bader charges (28 atoms, 245 k-points, spin-polarised): 2.1 min on 16 vCPUs (AMD EPYC)."]}}